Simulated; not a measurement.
{"formula": "W7Mo", "space_group": "Im-3m", "property": "dilute substitutional solute", "of": {"solute": "Al"}, "method": {"name": "r²SCAN supercell, relaxed in a fixed cell and corrected for its strain", "program": "dft", "known_error": "In pure non-magnetic metals, plain r²SCAN missed 22 measured heats of solution by 0.13 eV on average and up to 0.5, 32 changes of volume by 0.6 Å³ and up to 3.8, with transition metals' the worst, and 18 bindings with a vacancy by 0.07 eV and up to 0.2, and all three heats at saturation were 0.3 to 0.7 eV too high; no compound was checked."}, "notes": ["One atom of Al took the place of one of W or Mo in a supercell of 64 atoms that repeats every 11.0 Å, and the atoms were relaxed in the fixed cell. Each of three unlike sites was calculated.", "No site between the atoms was calculated. Each relaxation kept its starting symmetry, so a lower form with less would have been missed. Zero-point motion and the entropy of vibrations are left out.", "An element's sites are numbered in the order in which the structure lists them.", "The values leave out spin–orbit coupling."], "values": {"replaces": "W", "site": ["W", "8c", 0.25, 0.25, 0.25], "heat_of_solution_from_its_element_eV": -0.17, "chemical_potential_of_the_replaced_atom_for_that_heat_from_its_element_eV": 0.0, "heat_of_solution_at_saturation_eV": 0.81, "change_of_volume_Å3_per_solute_atom": -1.5, "strongest_binding_with_a_neighbouring_vacancy_eV": 0.1, "that_vacancy_is_of": "W"}, "structure": {"cell": {"a": 6.336}, "sites": [["W", "6b", 0, 0.5, 0.5], ["W", "8c", 0.25, 0.25, 0.25], ["Mo", "2a", 0, 0, 0]], "relaxed_in": "r²SCAN", "starting_structure": "an ordered model of a disordered alloy, made by putting other elements into a structure from the Materials Project or the Crystallography Open Database and relaxing it with the learned potential PET-OMat"}, "ground_state": {"method": "r²SCAN", "program": "dft", "energy_above_hull_meV_per_atom": 8, "magnetic_order": "none"}, "notes_on_the_results": {"notes": ["Its heat of solution on W2 is −0.17 eV, counted from fcc Al (space group Fm-3m), so dissolving it gives off heat. That is for the growth of the host that favours the solute most, with a chemical potential, counted from the element at 0 K, of 0.00 eV for W, in equilibrium with solid WMo from OQMD. It would be −0.03 eV on W1 and −0.02 eV on Mo, in the growth that favours each. At saturation the heat on W2 is 0.81 eV, with chemical potentials, counted from the elements at 0 K, of −0.98 eV for Al and 0.00 eV for W, in equilibrium with elemental W and solid Mo₃Al from the Materials Project. The higher that is, the less dissolves.", "Relaxing moves the nearest atoms: 12 W by 0.01 Å inwards on average; 2 Mo by 0.02 Å outwards on average. By the cell's stress and the host's bulk modulus, each atom of Al would shrink the crystal by 1.5 Å³, or 9% of a mean atom's volume. No moment was put on the solute.", "Its binding energy with a vacancy of W1 at 2.74 Å is 0.10 eV, so they attract. There the Al, which is on W2, moves 0.12 Å towards the empty site. With other neighbours it is 0.02 eV for Mo at 2.74 Å and −0.34 eV for W2 at 3.17 Å. Each is counted from the solute and the vacancy in cells of their own, with every cell corrected for its strain. A lone vacancy takes 3.47 eV on Mo, 3.48 eV on W2 and 3.54 eV on W1, in the growth for which the heat of solution is given.", "The remaining notes are on the crystal's structure and ground state.", "The crystal lies 8 meV per atom above another structure of this formula, one from Alexandria in space group R-3m."]}, "run_times": {"this_property": ["Choice of a supercell: 2 s on 16 vCPUs (AMD EPYC).", "r²SCAN single point, 3 runs (8 atoms, 12×12×12 k-mesh): 11 to 25 s each on 4 vCPUs, summing to 48 s.", "r²SCAN single point, 18 runs: from 37 s (64 atoms, 3×3×3 k-mesh, spin-polarised) to 6.5 min (63 atoms, 6×6×6 k-mesh) on 16 vCPUs (AMD EPYC), summing to 37 min.", "r²SCAN relaxation in a fixed cell, 18 runs (3×3×3 k-mesh): from 22 s (64 atoms, 4 steps) to 2.1 min (63 atoms, 5 steps) on 16 vCPUs (AMD EPYC), summing to 17 min.", "Together these used 15 vCPU-hours.", "Its runs, timed or not, include those on the perfect crystal, but not any shared ones behind its elements' energies and its competing phases."]}}